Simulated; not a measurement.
{"formula": "YPdAs", "space_group": "P6_3/mmc", "property": "optical response and colour of a metal", "method": {"name": "r²SCAN", "program": "dft", "known_error": "In our tests on 21 metals, its reflectance near 633 nm missed the measured one by 4 percentage points in the median, but by 19 to 28 in copper, TiN and AuAl₂, and in an earlier test by 38 in VN."}, "notes": ["The spectrum is that of independent particles, without local fields or spin–orbit coupling. The free electrons' damping isn't calculated, but taken as 0.1 eV. The transitions between bands are smeared by 0.1 eV, and their lifetimes, which would smooth peaks and dips, are left out.", "A reflectance is a flat surface's at normal incidence, and the colour is that of its mirror reflection in daylight. They and ε are means over polarisations. The film is free-standing and has that mean ε, and the sunlight is AM1.5G. The sphere is far smaller than the wavelength, and a value for a range is a mean over photon energy. The dip is the lowest clear local minimum from 390 to 750 nm, and its place is only rough.", "The lowest plasmon is taken as the first energy at which ε₁ rises through zero with an ε₂ under 2, or under 5 if that zero is sharp. The strongest peak of energy loss can lie far higher. Over 8 eV ε₁ often grazes zero, so the plasmon can be many eV wide, and another zero could have counted. Its energy hasn't been tested against measurement."], "caution": "The crystal's structure or ground state is in some doubt; see the notes after the results.", "values": {"unscreened_plasma_energy_of_free_electrons_eV": 1.98, "least_unscreened_plasma_energy_over_polarisations_eV": 1.66, "polarisation_of_plasmon_and_onset": "across c", "lowest_plasmon_eV": 14.63, "interband_onset_eV": null, "reflectance_percent": {"450 nm": 41, "550 nm": 48, "633 nm": 51, "650 nm": 51}, "permittivity_at_633_nm": {"ε1": 7.9, "ε2": 19}, "dip_in_reflectance": {"wavelength_nm": 410, "reflectance_percent": 34}, "interband_ε2": {"0.5 eV": 18, "0.75 eV": 4.0, "1 eV": 2.5, "1.25 eV": 20, "1.5 eV": 24, "2 eV": 19, "3 eV": 8.6, "5 eV": 7.8}, "colour_CIELAB": {"L*": 75, "a*": -2, "b*": 7, "C*": 7}, "sunlight_absorbed_by_an_opaque_piece_percent": 53, "daylight_through_a_10_nm_film_percent": 24, "width_of_hyperbolic_range_eV": 0.0, "absorption_of_a_small_sphere_in_water_um2_per_um3": {"400 to 700 nm": 15, "700 to 1350 nm": 2.7}, "mean_interband_ε2_from_800_to_2500_nm": 12}, "structure": {"cell": {"a": 4.295, "c": 7.531}, "sites": [["Y", "2a", 0, 0, 0], ["Pd", "2c", "1/3", "2/3", 0.25], ["As", "2d", "1/3", "2/3", 0.75]], "relaxed_in": "r²SCAN", "starting_structure": "a calculated one from the Alexandria database"}, "ground_state": {"method": "r²SCAN", "program": "dft", "energy_above_hull_meV_per_atom": 21, "magnetic_order": "none"}, "notes_on_the_results": {"notes": ["The free electrons' plasma energy is 1.98 eV (2.1 across c and 1.7 along c). The plasmon is given for light polarised across c, where the crystal conducts best. That polarisation's ε₁ first rises through zero at 0.32 eV, but with an ε₂ of 39 that is too damped to count as a plasmon. The lowest zero that is sharp, or has little loss, is the plasmon at 14.63 eV.", "Up to 8 eV, the mean ε₂ of the transitions between bands has local peaks of 28 at 1.4 eV, 14 at 3.5 eV and 8.7 at 7.3 eV. For light polarised across c, the ε₂ of the transitions between bands is already over 1 at 0.3 eV, the lowest energy that is looked at, so no onset is given. A clear window, in which it stays under 1 just above the plasmon, is looked for only where the plasmon lies under 5 eV.", "At 633 nm, by axis, ε is 13 + 21i across c and −3.2 + 15i along c. Depending on the polarisation, it reflects 49% across c and 54% along c, a contrast of 4 points by the unrounded values.", "Between 0.5 and 5 eV, a small sphere of it in water absorbs with its most prominent peak at 2.80 eV, where its cross-section for each volume is 24 μm² per μm³ and ε is 0.41 + 11i for the polarisation that absorbs most. By 5 eV that cross-section has risen further, to 49. The sphere's plasmon needs ε₁ near −3.5 and a small ε₂.", "From 3.59 eV to 4.78 eV, ε₁ is negative for one polarisation and positive for another, and that is the widest of several such stretches. But to count as hyperbolic it has to be larger in size than ε₂ in both, and no such range is 0.05 eV wide. Within that stretch it comes nearest at 3.86 eV, where ε is 3.3 + 12i across c and −3.3 + 12i along c.", "The remaining notes are on the crystal's structure and ground state.", "Another structure of this formula, one built by analogy with a form of TbPdAs, in space group Pnma, lies 21 meV per atom below the crystal."]}, "run_times": {"this_property": ["r²SCAN single point with independent-particle optics (6 atoms, 600 k-points, 101 bands, k·p interpolation between the k-points): 92 s on 4 vCPUs (Intel Xeon)."]}}